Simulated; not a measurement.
{"material": "amorphous SiO₂/largely crystalline HfO₂ with an oxide layer of 75% Ge and 25% Y", "family": "dipole layers between amorphous silica and largely crystalline hafnia", "design": {"dopant": "Ge", "codopant": "Y", "share": 25}, "added_cations_1e14_per_cm2": {"Ge": 5.44, "Y": 1.81}, "method": "Learned potentials made this structure. NEP89 quenched the two films, and PET-MAD relaxed them, and then, with every mass set to 25 u, melted the middle of the stack at 5000 K, held it at 3200 K for 4.5 ps, cooled it to 1400 K in 9 ps and then to 100 K, and relaxed it. r²SCAN at 500 eV (PAW, Γ point, dipole correction) then relaxed it for up to 12 steps, towards 0.12 eV/Å. Atoms tagged 0 stayed where the potentials put them, and those tagged 2 moved as one body. The undoped stacks' and crystalline oxides' values were calculated beforehand in the DFT code, with the same PAW files. A threshold shift is the vacuum step of a blank, which is the same stack with a layer of HfO₂, less this stack's.", "check_against_measurements": "This method missed its check: for six elements, differences between mean shifts were 0.32 V off, where 0.25 was allowed and predicting no change gives 0.44. That supports a large change's direction, and not its size. The other quantities are unchecked. No measured shift was compared for Ge. Measured with Y alone, in other stacks: −0.14 V for 0.1 nm of its oxide, and −0.22 V for 0.7 nm (Zheng et al., IEEE Transactions on Electron Devices, 2022).", "limits": "There is no silicon channel, gate metal or fixed charge, and the layer was put at the interface by hand. The potentials have no explicit long-range electrostatics. PET-MAD's energies favour large dipoles more than r²SCAN's do, so it probably exaggerates differences between layers. The slab's free faces can set its gap. The melt's height is fixed by an assumed volume for each oxide, which the added thickness mostly repeats.", "note": "This is one small glass. Its step scatters from glass to glass by 0.6 to 1.2 V, depending on the layer, so only the mean of many is a prediction. A state's shares are as the DFT code divides it among the atoms, and another division would give other shares.", "zero_of_the_shifts": "The blank only adds HfO₂ to HfO₂, which should shift nothing, yet its vacuum step lies 0.26 ± 0.05 V from that of the stack with no layer, for an unknown cause. So the zero of these shifts is unsure by about that much, and those from the blank were mostly more negative than the measured ones. This layer's mean shift is negative from the blank and positive from the stack with no layer, so the calculation doesn't show which way it moves a threshold.", "threshold_shift_of_all_cells_V": {"mean": -0.084, "standard_error": 0.071, "cells": 126, "mean_from_the_stack_with_no_layer": 0.177}, "r2SCAN": {"vacuum_step_hafnia_less_silica_eV": -0.606, "slab_gap_eV": 3.542, "highest_filled_state_shares": {"Si": 0.0, "O": 0.95, "Hf": 0.01, "Ge": 0.02, "Y": 0.02}, "lowest_empty_state_shares": {"Si": 0.04, "O": 0.59, "Hf": 0.01, "Ge": 0.36, "Y": 0.0}, "threshold_shift_V": -0.813, "largest_force_left_eV_per_angstrom": 0.8, "dopants": {"Ge": {"effective_coordination_number": 3.82, "oxygen_bond_angstrom": 1.746, "share_of_its_oxygens_on_Si": 0.45, "share_of_its_oxygens_on_Hf": 0.35}, "Y": {"effective_coordination_number": 5.65, "oxygen_bond_angstrom": 2.262, "share_of_its_oxygens_on_Si": 0.17, "share_of_its_oxygens_on_Hf": 0.83}}, "Si_O_Si_bridges": 42, "oxygens_on_one_Si": 12, "O_O_bonds": 0}, "structure_from_the_learned_potentials": {"cell_angstrom": [10.5, 10.5, 29.0], "elements": "Si O O Si Si Si Si O O Si Si O Si O O O O O O Si O O Si O O O O Si O Si O Si O O O O O O Si O O O Si O Si O Si Si O Si O Si Si O O Si O O O O O O O Si O Si O O O O O O O O O Hf Hf Hf O O O Hf O Hf O Hf O Hf Hf Hf O O O Hf O O Hf Hf O O Hf Hf O O O Hf O O Hf O O Hf O O O O O Hf Hf O O Hf O O Hf O O Hf Hf O O O O O O O O O O O Hf O O O Ge Ge O O O O Ge Y O O O Ge O Ge O O Y O Ge O O O O", "tags": "00011000001101010111011001100101111101110100111110001101111001001010101012121222221222212211211211212121112211121121212211221222211121121121112211111111111111111111111", "positions_angstrom": [[0.76, 0.581, 5.836], [4.452, 4.374, 8.002], [8.65, 3.185, 6.725], [7.223, 5.696, 14.915], [8.683, 5.46, 9.873], [4.683, 7.5, 6.536], [5.706, 1.906, 5.929], [0.191, 9.733, 6.543], [2.17, 0.05, 5.184], [8.631, 1.666, 6.136], [4.866, 7.368, 11.139], [5.115, 6.0, 10.263], [9.533, 9.768, 7.685], [6.237, 6.845, 14.403], [4.379, 6.017, 5.923], [7.9, 4.724, 11.081], [1.183, 1.844, 6.761], [10.131, 10.108, 9.175], [7.542, 2.399, 12.502], [6.411, 1.389, 13.111], [5.341, 3.475, 5.664], [5.731, 10.235, 9.331], [4.657, 7.184, 14.226], [3.704, 10.429, 7.439], [3.813, 7.754, 7.891], [3.646, 8.172, 10.413], [9.827, 6.49, 10.385], [9.352, 4.511, 7.329], [2.787, 3.875, 6.025], [9.306, 7.788, 15.348], [4.206, 8.718, 5.545], [8.269, 3.846, 12.418], [8.044, 10.013, 10.676], [4.414, 8.65, 14.881], [5.196, 2.308, 13.651], [5.906, 0.443, 11.882], [7.197, 1.58, 5.386], [6.136, 8.361, 11.139], [4.09, 4.99, 9.482], [3.175, 3.408, 15.331], [8.646, 0.603, 7.378], [3.753, 3.757, 10.45], [1.56, 3.396, 6.973], [2.054, 3.38, 8.518], [2.883, 7.488, 9.167], [8.608, 6.33, 15.483], [0.512, 7.497, 10.631], [2.727, 2.656, 9.817], [1.322, 7.94, 9.303], [7.62, 7.162, 7.684], [9.89, 1.242, 5.143], [4.726, 0.668, 8.469], [6.432, 9.91, 10.766], [1.568, 2.283, 10.837], [8.622, 8.436, 7.681], [9.627, 10.239, 10.71], [7.56, 6.494, 9.194], [3.683, 1.398, 9.468], [5.485, 1.933, 16.418], [9.582, 4.357, 8.925], [0.354, 4.46, 6.694], [10.031, 0.895, 11.723], [4.675, 0.869, 5.209], [4.265, 4.461, 6.378], [9.862, 3.626, 12.206], [3.661, 10.243, 5.814], [2.744, 5.889, 9.304], [8.454, 5.859, 7.1], [1.356, 7.08, 11.976], [5.608, 1.663, 7.546], [7.735, 4.65, 13.745], [6.298, 7.531, 6.797], [10.08, 8.489, 20.212], [6.511, 1.509, 23.855], [10.153, 6.672, 18.362], [5.073, 1.508, 22.329], [8.852, 10.177, 19.744], [10.329, 5.004, 22.325], [6.186, 10.257, 22.042], [8.956, 5.002, 23.793], [3.66, 6.764, 21.85], [10.323, 1.508, 22.326], [9.778, 3.363, 18.1], [5.071, 8.509, 22.335], [3.658, 10.261, 21.847], [7.659, 10.256, 23.427], [8.918, 3.248, 21.842], [3.488, 6.769, 19.652], [7.661, 6.756, 23.427], [7.662, 3.253, 23.425], [10.133, 10.11, 18.152], [8.89, 1.36, 15.99], [3.7, 8.513, 23.807], [0.809, 4.944, 18.614], [7.536, 4.983, 19.957], [8.912, 6.758, 21.842], [3.508, 10.082, 19.752], [0.838, 8.376, 18.035], [1.259, 8.508, 23.854], [1.734, 3.075, 18.933], [2.409, 6.758, 23.432], [8.55, 3.184, 19.757], [6.194, 3.256, 22.034], [9.999, 1.548, 20.145], [9.684, 7.924, 13.74], [3.473, 3.452, 19.767], [0.945, 3.256, 22.034], [6.517, 5.004, 23.855], [0.593, 1.515, 18.216], [7.59, 8.629, 19.681], [2.293, 5.163, 20.075], [2.41, 3.256, 23.428], [4.309, 3.936, 17.952], [3.374, 0.642, 14.974], [0.938, 6.758, 22.041], [4.831, 8.367, 20.153], [0.936, 10.259, 22.041], [8.676, 6.782, 19.714], [2.406, 10.259, 23.431], [8.952, 8.508, 23.797], [7.362, 6.65, 18.11], [5.954, 1.398, 18.294], [3.702, 1.508, 23.803], [3.667, 3.254, 21.846], [6.181, 5.055, 18.388], [6.186, 6.759, 22.043], [1.265, 5.005, 23.854], [10.323, 8.509, 22.327], [5.078, 5.005, 22.33], [4.744, 10.244, 18.231], [8.138, 8.863, 15.658], [10.018, 4.902, 20.231], [8.908, 10.259, 21.84], [4.883, 5.043, 20.169], [7.092, 3.21, 18.193], [6.512, 8.507, 23.857], [7.493, 1.278, 19.716], [2.192, 6.456, 17.935], [1.259, 1.511, 23.856], [2.304, 8.425, 19.579], [3.308, 5.216, 16.653], [1.452, 4.494, 16.645], [3.705, 5.007, 23.799], [8.952, 1.503, 23.8], [0.723, 8.284, 13.1], [1.268, 3.055, 15.28], [3.704, 6.156, 14.99], [0.132, 8.001, 16.164], [2.012, 0.568, 19.143], [6.936, 0.39, 14.278], [0.505, 2.304, 12.216], [6.085, 8.446, 18.123], [6.636, 4.806, 16.13], [1.197, 1.707, 16.387], [4.71, 6.564, 17.931], [2.931, 9.528, 15.306], [10.213, 3.762, 14.965], [4.318, 2.068, 15.152], [2.357, 9.159, 16.868], [10.445, 8.913, 11.378], [8.571, 3.427, 16.194], [4.39, 7.072, 12.637], [7.801, 0.074, 15.785], [7.109, 10.398, 17.418], [1.48, 2.242, 13.622], [4.64, 1.664, 20.01], [1.84, 9.269, 13.886]]}, "structure_after_r2SCAN": {"cell_angstrom": [10.5, 10.5, 29.0], "elements": "Si O O Si Si Si Si O O Si Si O Si O O O O O O Si O O Si O O O O Si O Si O Si O O O O O O Si O O O Si O Si O Si Si O Si O Si Si O O Si O O O O O O O Si O Si O O O O O O O O O Hf Hf Hf O O O Hf O Hf O Hf O Hf Hf Hf O O O Hf O O Hf Hf O O Hf Hf O O O Hf O O Hf O O Hf O O O O O Hf Hf O O Hf O O Hf O O Hf Hf O O O O O O O O O O O Hf O O O Ge Ge O O O O Ge Y O O O Ge O Ge O O Y O Ge O O O O", "tags": "00011000001101010111011001100101111101110100111110001101111001001010101012121222221222212211211211212121112211121121212211221222211121121121112211111111111111111111111", "positions_angstrom": [[0.76, 0.581, 5.836], [4.452, 4.374, 8.002], [8.65, 3.185, 6.725], [7.076, 5.282, 14.82], [8.627, 5.447, 9.827], [4.683, 7.5, 6.536], [5.706, 1.906, 5.929], [0.191, 9.733, 6.543], [2.17, 0.05, 5.184], [8.631, 1.666, 6.136], [4.791, 7.304, 11.148], [5.007, 5.901, 10.338], [9.533, 9.768, 7.685], [6.069, 6.457, 14.425], [4.379, 6.017, 5.923], [7.802, 4.678, 10.974], [1.183, 1.844, 6.761], [10.17, 10.073, 9.155], [7.486, 2.246, 12.165], [6.53, 1.227, 13.001], [5.341, 3.475, 5.664], [5.736, 10.22, 9.319], [4.515, 6.851, 14.248], [3.704, 10.429, 7.439], [3.813, 7.754, 7.891], [3.588, 8.115, 10.403], [9.748, 6.501, 10.31], [9.352, 4.511, 7.329], [2.787, 3.875, 6.025], [9.31, 7.256, 15.024], [4.206, 8.718, 5.545], [8.197, 3.697, 12.221], [8.069, 9.767, 10.553], [4.329, 8.1, 15.292], [5.235, 2.031, 13.532], [6.016, 0.099, 11.962], [7.197, 1.58, 5.386], [6.126, 8.176, 10.99], [4.01, 4.932, 9.489], [3.13, 2.898, 15.182], [8.646, 0.603, 7.378], [3.623, 3.72, 10.471], [1.56, 3.396, 6.973], [2.054, 3.38, 8.518], [2.852, 7.456, 9.129], [8.444, 5.943, 15.361], [0.494, 7.44, 10.516], [2.671, 2.588, 9.797], [1.285, 7.898, 9.18], [7.62, 7.162, 7.684], [9.89, 1.242, 5.143], [4.726, 0.668, 8.469], [6.463, 9.719, 10.695], [1.44, 2.075, 10.662], [8.622, 8.436, 7.681], [9.636, 10.074, 10.689], [7.489, 6.472, 9.16], [3.706, 1.39, 9.474], [5.56, 1.448, 16.149], [9.582, 4.357, 8.925], [0.354, 4.46, 6.694], [9.904, 0.771, 11.699], [4.675, 0.869, 5.209], [4.265, 4.461, 6.378], [9.799, 3.565, 11.96], [3.661, 10.243, 5.814], [2.701, 5.858, 9.228], [8.454, 5.859, 7.1], [1.465, 6.867, 11.707], [5.608, 1.663, 7.546], [7.578, 4.357, 13.571], [6.298, 7.531, 6.797], [9.793, 7.816, 19.849], [6.222, 0.874, 23.483], [9.78, 6.064, 17.976], [4.784, 0.873, 21.957], [8.574, 9.555, 19.396], [10.039, 4.368, 21.953], [5.896, 9.622, 21.67], [8.666, 4.367, 23.421], [3.37, 6.128, 21.478], [10.034, 0.872, 21.954], [9.48, 2.845, 17.692], [4.781, 7.874, 21.963], [3.368, 9.626, 21.475], [7.369, 9.621, 23.055], [8.628, 2.613, 21.47], [3.165, 6.124, 19.337], [7.372, 6.12, 23.055], [7.372, 2.618, 23.053], [9.971, 9.433, 17.917], [8.946, 0.696, 16.423], [3.41, 7.878, 23.435], [0.471, 4.342, 18.213], [7.248, 4.4, 19.668], [8.622, 6.123, 21.471], [3.128, 9.512, 19.357], [0.542, 7.713, 17.859], [0.97, 7.873, 23.482], [1.442, 2.549, 18.324], [2.119, 6.123, 23.06], [8.324, 2.605, 19.405], [5.905, 2.621, 21.662], [9.714, 0.967, 19.734], [9.858, 7.088, 13.471], [3.107, 2.779, 19.374], [0.655, 2.62, 21.662], [6.227, 4.369, 23.483], [0.248, 0.918, 17.748], [7.294, 8.039, 19.331], [1.968, 4.497, 19.71], [2.121, 2.62, 23.056], [4.04, 3.314, 17.652], [3.509, 0.115, 14.713], [0.648, 6.122, 21.669], [4.515, 7.742, 19.75], [0.646, 9.624, 21.669], [8.329, 6.2, 19.364], [2.117, 9.624, 23.059], [8.662, 7.872, 23.426], [6.99, 6.07, 17.815], [5.73, 0.764, 18.043], [3.412, 0.873, 23.431], [3.377, 2.619, 21.474], [5.88, 4.432, 18.132], [5.897, 6.123, 21.672], [0.975, 4.37, 23.482], [10.033, 7.873, 21.955], [4.788, 4.37, 21.958], [4.455, 9.707, 17.877], [8.306, 8.534, 14.961], [9.745, 4.264, 19.852], [8.618, 9.623, 21.468], [4.55, 4.409, 19.832], [6.822, 2.614, 17.965], [6.222, 7.872, 23.485], [7.234, 0.628, 19.385], [1.866, 5.848, 17.61], [0.97, 0.876, 23.484], [1.986, 7.815, 19.34], [3.076, 4.636, 16.292], [1.126, 4.055, 16.062], [3.416, 4.371, 23.427], [8.662, 0.867, 23.428], [0.872, 7.767, 13.075], [0.926, 2.57, 15.03], [3.477, 5.705, 14.674], [0.108, 7.49, 15.872], [1.751, 0.224, 18.926], [7.383, 0.608, 14.288], [0.38, 2.198, 12.039], [5.682, 7.828, 17.778], [6.433, 4.287, 15.911], [1.115, 1.121, 15.986], [4.37, 5.91, 17.594], [2.885, 9.176, 15.414], [9.718, 2.813, 14.668], [4.294, 1.645, 14.975], [2.112, 8.865, 16.901], [10.479, 8.789, 11.362], [8.045, 2.614, 15.877], [4.358, 7.188, 12.682], [7.906, -0.45, 15.695], [6.861, 9.659, 17.058], [1.46, 2.202, 13.363], [4.41, 1.066, 19.679], [1.952, 8.727, 13.91]]}, "run_times": ["melt and quench of 2 cells with the learned potential PET-MAD, 64 runs (167 atoms): 2,322 to 6,673 s each on 4 vCPUs (AMD EPYC, Intel Xeon).", "r²SCAN relaxation, 127 runs (167 atoms): 107 to 737 s each on 16 vCPUs (AMD EPYC, Intel Xeon).", "HSE06 single point, 4 runs (167 atoms): 471 to 529 s each on 16 vCPUs (AMD EPYC)."]}